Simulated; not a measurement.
{"formula": "TiCoPt6", "space_group": "P4/mmm", "property": "optical response and colour of a metal", "method": {"name": "r²SCAN", "program": "dft", "known_error": "In our tests on 21 metals, its reflectance near 633 nm missed the measured one by 4 percentage points in the median, but by 19 to 28 in copper, TiN and AuAl₂, and in an earlier test by 38 in VN."}, "notes": ["The spectrum is that of independent particles, without local fields or spin–orbit coupling. The free electrons' damping isn't calculated, but taken as 0.1 eV. The transitions between bands are smeared by 0.1 eV, and their lifetimes, which would smooth peaks and dips, are left out.", "A reflectance is a flat surface's at normal incidence, and the colour is that of its mirror reflection in daylight. They and ε are means over polarisations. The film is free-standing and has that mean ε, and the sunlight is AM1.5G. The sphere is far smaller than the wavelength, and a value for a range is a mean over photon energy.", "These are the figures of the magnetic order that is given, and can change much with that order. The plasma energy and colour can be far off if the moments are false.", "The lowest plasmon is taken as the first energy at which ε₁ rises through zero with an ε₂ under 2, or under 5 if that zero is sharp.", "The remaining notes are on the crystal's structure and ground state.", "r²SCAN can give a metal moments that are too large, or that the real one lacks, and can choose the wrong order."], "values": {"unscreened_plasma_energy_of_free_electrons_eV": 4.6, "least_unscreened_plasma_energy_over_polarisations_eV": 4.51, "polarisation_of_plasmon_and_onset": "none, as they are those of the mean ε", "lowest_plasmon_eV": null, "interband_onset_eV": null, "reflectance_percent": {"450 nm": 68, "550 nm": 67, "633 nm": 64, "650 nm": 63}, "permittivity_at_633_nm": {"ε1": 4.8, "ε2": 43}, "interband_ε2": {"0.5 eV": 24, "0.75 eV": 39, "1 eV": 40, "1.25 eV": 51, "1.5 eV": 46, "2 eV": 43, "3 eV": 22, "5 eV": 6.1}, "colour_CIELAB": {"L*": 85, "a*": -1, "b*": -2, "C*": 2}, "sunlight_absorbed_by_an_opaque_piece_percent": 35, "daylight_through_a_10_nm_film_percent": 9, "width_of_hyperbolic_range_eV": 0.0, "absorption_of_a_small_sphere_in_water_um2_per_um3": {"400 to 700 nm": 7.7, "700 to 1350 nm": 2.7}, "mean_interband_ε2_from_800_to_2500_nm": 42}, "structure": {"cell": {"a": 5.519, "c": 3.883}, "sites": [["Ti", "1a", 0, 0, 0], ["Co", "1c", 0.5, 0.5, 0], ["Pt", "2f", 0, 0.5, 0], ["Pt", "4k", 0.2488, 0.2488, 0.5]], "relaxed_in": "r²SCAN", "starting_structure": "a calculated one from the Alexandria database"}, "ground_state": {"method": "r²SCAN", "program": "dft", "energy_above_hull_meV_per_atom": 0, "magnetic_order": "ferromagnetic"}, "notes_on_the_results": {"notes": ["The free electrons' plasma energy is 4.60 eV (4.7 across c and 4.5 along c). The mean ε₁ first rises through zero at 0.60 eV, but with an ε₂ of 40 that is too damped to count as a plasmon. The mean ε has no plasmon up to 24 eV.", "Up to 8 eV, the mean ε₂ of the transitions between bands has a local peak of 51 at 1.3 eV. It is already over 1 at 0.3 eV, the lowest energy that is looked at, so no onset is given.", "The absorption of a small sphere of it in water has no strong, clear peak between 0.5 and 5 eV, but rises to 86 μm² per μm³ by 5 eV. The sphere's plasmon needs ε₁ near −3.5 and a small ε₂."]}, "run_times": {"this_property": ["r²SCAN single point with independent-particle optics (8 atoms, 896 k-points, 448-point k-mesh for the optics, 148 bands, k·p interpolation between the k-points, spin-polarised): 4.9 min on 4 vCPUs (Intel Xeon)."]}}